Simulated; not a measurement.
{"material": "amorphous Al₃₈La₃₂Hf₃₀ oxide", "nominal_atomic_percent": {"Al": 14.34, "Hf": 11.32, "La": 12.08, "O": 62.26}, "how_its_cells_were_made": "The learned potential PET-MAD-S 1.6 cooled 6 melts of about 98 atoms (starting temperature 4200 to 4500 K) at 92 to 99 K/ps, with its pressure corrected to DFT's, to 45% of their starting temperature, and then to 300 K in a few ps. VASP, in r²SCAN+rVV10 without spin, then relaxed each glass's atoms and volume at 0 K. Springs kept the hot anions from pairing. So fast a quench leaves more disorder than a real glass has, and the composition may really crystallise or unmix.", "cell": "Number 3 of 6. One cell's values scatter about the glass's.", "atoms_in_the_cell": {"Al": 14, "Hf": 11, "La": 12, "O": 61}, "structure": {"method": "A learned potential's quench, last relaxed in r²SCAN+rVV10 by our DFT code.", "cubic_cell_side_angstrom": 11.018, "positions_angstrom": {"Al": [[3.36, 0.56, 4.18], [0.87, 6.21, 4.98], [1.72, 4.05, 9.27], [4.83, 6.92, 1.17], [1.69, 7.1, 8.03], [2.44, 0.83, 8.89], [4.17, 6.28, 8.9], [9.26, 8.64, 1.62], [8.96, 0.23, 6.74], [8.8, 3.33, 6.18], [4.97, 1.7, 1.94], [6.46, 9.68, 1.95], [4.05, 9.24, 7.45], [3.9, 4.21, 0.06]], "Hf": [[6.39, 4.28, 8.53], [1.63, 4.51, 1.83], [4.8, 4.52, 3.16], [9.4, 5.32, 3.39], [6.87, 7.17, 3.32], [5.72, 2.29, 5.36], [6.15, 9.65, 5.52], [3.95, 10.39, 0.43], [9.72, 2.85, 1.25], [3.59, 8.33, 3.82], [7.1, 3.98, 0.54]], "La": [[8.62, 6.52, 6.38], [10.28, 9.39, 8.98], [1.55, 7.76, 0.73], [0.53, 2.83, 4.57], [9.74, 5.81, 10.14], [0.87, 0.3, 1.7], [5.91, 0.71, 8.95], [10.19, 2.04, 9.04], [3.24, 3.83, 6.63], [6.8, 7.91, 9.7], [8.36, 1.04, 3.46], [0.19, 9.21, 4.68]], "O": [[3.66, 0.94, 10.27], [0.72, 7.57, 9.43], [6.07, 5.47, 1.68], [2.73, 1.89, 5.14], [9.09, 8.4, 10.91], [7.25, 5.43, 10.07], [5.61, 2.53, 3.33], [4.66, 7.03, 10.42], [3.46, 10.82, 7.87], [8.83, 4.81, 1.47], [0.7, 2.75, 1.95], [2.96, 3.95, 3.23], [10.23, 6.95, 4.64], [5.0, 0.39, 4.93], [7.76, 2.29, 1.51], [8.73, 7.21, 2.52], [2.04, 9.92, 0.18], [0.45, 5.76, 0.76], [0.05, 4.28, 8.97], [9.75, 1.86, 6.53], [5.65, 6.11, 7.91], [3.34, 7.82, 8.2], [0.76, 0.3, 9.04], [0.94, 7.34, 6.5], [3.74, 8.43, 1.68], [10.19, 1.1, 0.4], [8.12, 4.24, 7.51], [5.52, 2.63, 7.37], [4.8, 6.63, 3.48], [10.95, 9.02, 2.04], [4.96, 3.23, 1.05], [6.33, 8.03, 1.31], [3.44, 0.86, 2.33], [8.8, 7.46, 8.42], [8.45, 0.28, 8.44], [0.47, 5.09, 3.4], [9.77, 4.52, 5.42], [1.52, 4.74, 5.73], [7.63, 11.01, 5.62], [2.44, 10.08, 3.96], [9.52, 3.12, 3.3], [8.16, 9.91, 2.25], [2.18, 2.56, 8.4], [3.48, 5.58, 1.22], [10.63, 0.46, 3.75], [5.72, 0.17, 1.46], [10.07, 9.9, 6.61], [5.41, 9.81, 10.27], [9.08, 3.49, 10.49], [7.29, 8.05, 5.14], [4.19, 8.8, 5.71], [4.49, 4.52, 9.5], [6.57, 2.8, 9.91], [7.53, 5.53, 4.2], [7.58, 2.61, 5.19], [5.85, 9.5, 7.55], [2.47, 5.52, 8.49], [1.93, 7.32, 3.97], [5.7, 9.2, 3.5], [5.01, 4.18, 5.15], [2.23, 3.75, 10.92]]}}, "density": {"method": "The volume that VASP's r²SCAN+rVV10 gave after the learned potential's quench.", "known_error": "It was 4% from the measured density (root mean square) in 45 oxide glasses and dense films.", "g_per_cm3": 6.19}, "thermal_conductivity": {"method": "Calculated by the harmonic theory of Allen and Feldman, in r²SCAN+rVV10 without spin, by our plane-wave PAW DFT code. That relaxed the cell's atoms again at its volume, to 0.003 eV/Å, and found its force constants by perturbation theory, at 500 eV and Γ. They were interpolated to 4×4×4 wavevectors, with the long-ranged forces of the Born charges. A mode's diffusivity sums its couplings to the others by the heat flux, and we gave that sum's delta function a Gaussian's standard deviation of 1.2 meV, which is four spacings of the lower half of the modes. The modes have Bose–Einstein statistics, and the structure is frozen at every temperature. Anharmonicity, the long free paths of sound waves, any electrons' heat and a film's interfaces are left out.", "known_error": "It usually reads low, and it failed its check on films. For about 55 bulk oxide glasses at room temperature, it gave a median 0.8 of the measured value, and 0.65 to 1.1 for eight in ten. About a quarter of those were measured as diffusivities, which we multiplied by our own heat capacities. For 19 oxide and nitride films the median was 0.8 too, but that range was 0.5 to 1.6, and it predicted the changes between one laboratory's films no better than assuming none. In–Zn and In–Ga–Zn oxides read 0.45 to 0.75, and no oxide of Hf or Zr could be checked. Other temperatures are nearly unchecked, and the cold values can be much lower still, as Si₃N₄'s was at 100 K.", "cautions": ["Some of these results are doubtful; see the notes after them."], "at_300_k_w_per_m_k": 0.76, "along_x_y_and_z_at_300_k_w_per_m_k": [0.753, 0.815, 0.712], "by_temperature_w_per_m_k": {"100 K": 0.368, "150 K": 0.515, "200 K": 0.624, "250 K": 0.704, "300 K": 0.76, "400 K": 0.831, "500 K": 0.871, "600 K": 0.895}, "notes_on_the_results": {"cautions": ["In this cell, some interpolated modes away from Γ are imaginary, and are left out."]}}, "dielectric_response": {"method": "Perturbation theory in r²SCAN+rVV10 by our DFT code, on a shifted 2×2×2 mesh, with the ions' part from the harmonic modes at Γ. One soft mode can dominate that part in a cell.", "known_error": "These weren't themselves checked against measurements. In 356 oxide cells both constants were a median 2% above those of a method in VASP, whose static constant erred by about 25% against measured oxides. That one was 1.6 to 1.8 times too high for five of nine films with much La or Zr, and only 0.4 to 0.6 of the four highest measured constants, those of Nb₂O₅, SrTa₂O₆, LaLuO₃ and a bismuth borate.", "electronic_dielectric_constant": 3.72, "static_dielectric_constant": 19.6, "mean_born_charges_e": {"Al": 2.78, "Hf": 4.61, "La": 4.11, "O": -2.28}}, "run_times": ["r²SCAN+rVV10 relaxation, perturbation theory with a field and Allen–Feldman sums in our DFT code (98 atoms): 569 s on 16 vCPUs (AMD EPYC)."]}